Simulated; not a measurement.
{"title": "Selective deposition: the packing of a layer of pyridine on wurtzite CoO(0001) with 5.7 bridging OH per nm² (a model of cobalt's native oxide)", "series": [{"series": "Selective deposition: a layer of pyridine on each surface", "what_changes": "the surface"}, {"series": "Selective deposition: a layer of each inhibitor on wurtzite CoO(0001) with 5.7 bridging OH per nm² (a model of cobalt's native oxide)", "what_changes": "the inhibitor"}], "layer": "a layer of whole pyridine molecules", "equation": "pyridine → pyridine*", "notation": "A star marks what is bound to the surface.", "method": {"slab": "The slab was cut from the bulk crystal, with 3 bilayers, an OH across each pair of top Co, and H on half of its back's O, so that every Co is Co(II) with four bonds. The whole slab was relaxed, and its lowest bilayer then held. An anneal with a learned potential moved half of the OH to other pairs, which r²SCAN+rVV10 found lower. Its moments are opposed, in the lowest collinear order that a search found, and its lattice is kept hexagonal. For this record DFT relaxed all but the 40 held atoms of the slab's 120 (Co₄₈H₁₆O₅₆), in a periodic cell of 12.74 by 12.74 Å at 120° (1.40 nm²) that is 27.5 Å high.", "dft": "Plane-wave PAW DFT, with a cutoff of 540 eV (around which the plane waves fade out), the Γ point alone, Gaussian smearing of 0.01 eV and a dipole correction. Each gas is one molecule in a box, at the same cutoff. Structures were converged on r²SCAN+rVV10's own forces, nearly always to 0.04 eV/Å, and to 0.1 unless a doubt says otherwise, by our optimiser, in which a learned potential only chooses the next point. Each energy is then a single point with a search for lower electronic states, magnetic ones included. That search keeps the slab's magnetic order. The values in HSE06-D3(BJ), optB88-vdW and rev-vdW-DF2 are such single points on r²SCAN+rVV10's structures, and not those methods' own minima or saddles.", "form": "Its form is the adsorbed molecule's, with no further reaction.", "search": "Molecules were added one at a time, from 501 starts in all, which the potential PET-MAD (PET-MAD-S 1.6, learned from r²SCAN without spin), with D3(BJ) added, relaxed and ranked. The molecules could change their sites, and evenly spaced starts were tried too. The best were also annealed from 450 K with a second learned potential. At each listed coverage DFT took a few steps from the best few of each search, and relaxed the lowest. A lower packing may exist.", "warnings": "The optimiser's points go through the program's interface for dynamics, which can warn of a trajectory's energy whenever the search jumps to an unrelated structure. A real change of electronic state at a given structure shows against its single point, and is then listed as a doubt."}, "known_errors": ["This method's transition states missed our check against measurements: r²SCAN+rVV10 put 18 of 19, mostly of small molecules on silicon and metals, lower against the gas than experiments do, and was off by 0.38 eV on average (76% of their mean size, or 3.7 decades in a rate at 250 °C), and rev-vdW-DF2 by 0.30 eV (59%). A second check judged r²SCAN+rVV10's mean errors by pass marks that we fixed beforehand. Its measurements are mostly of small molecules, and its desorptions mostly of weakly bound ones, near 200 K. The 55 free-energy barriers to desorption from metals were 22% off, mostly too high, which passes, but is no better than guessing one value for all (rev-vdW-DF2 was 30% off, mostly too low, and misses). Without Au and Ag r²SCAN+rVV10's error is 32%, which would miss. The 31 on bare oxides and graphite were 18% off, which passes (rev-vdW-DF2 was 29% off, and misses). The 20 prefactors of desorption were 1.5 decades off, mostly too high, which only just passes, but is no better than guessing one value for all. The 16 free-energy barriers to a first reaction on metals were 26% off, mostly too low, which misses (rev-vdW-DF2 was 26% off, mostly too low, and misses). The 14 free-energy barriers to a layer's decomposition on metals were 51% off, mostly too high, which misses, and is no better than guessing one value for all (rev-vdW-DF2 was 50% off, and misses). The worst was four times too high, in a perfect layer that left its fragments no free site, and 3 more layers gave no value. The 10 chances that a precursor reacts at a collision were 4.2 decades off, too high in 8, which misses, and is no better than guessing one value for all (rev-vdW-DF2 was 4.0 decades off, too high in 8, and misses). About half of those references are our estimates from the dose that saturates a face, whereas the calculation is for its best site. The 12 chances that H₂ or CH₄ reacts at a collision with a metal were 1.6 decades off, too high in 12, which passes (rev-vdW-DF2 was 1.0 decades off, too high in 10, and passes). The 43 full layers' densities were 27% off, which misses. On metals the outcome was right for 42 of 43 molecules that react on heating, and 18 of 27 that leave whole, which misses. Another 5 of its slowest cases hadn't ended. No rate was checked for a precursor of Mo, Ru or Hf, on a native oxide, or for any precursor on a layer.", "Of 30 random early layers that were searched again, twice as hard and from another seed, 28 (nine on conductors) were compared in r²SCAN+rVV10, as the other two had since been given another form. The full layer's count changed in 10 (36%), by one molecule in seven and by two in three, so its density is rough. At the same coverage the mean energy of adding moved by 0.05 eV on average (4% of its mean size), either way. The first molecule's moved by over 0.1 eV in five, and by 0.69 eV (32%) at most.", "A real native oxide is disordered, has the metal beneath it, and is closer to Co(OH)₂ and rock-salt CoO, whose Co has six bonds. Wurtzite stands in for those because a rock-salt slab had several orbital states within about 0.1 eV, between which repeated runs differed. No Hubbard U is applied to Co.", "Every molecule takes one form, that of the first on the clean face, and counts only if it lies about as close to the face as that. Later reactions, such as further bonds to the face or cross-links, are left out, as are the barriers to adding each molecule. The cell holds a whole number of molecules, so the density comes in steps of 0.71 per nm². A real layer has disorder and gaps that so small a cell can't show.", "Energies are electronic ones, extrapolated to no smearing, with no zero-point, thermal or entropy terms and no spin–orbit coupling. They hold for this slab and coverage, and the slab's size wasn't varied for this case.", "These are calculated steps on ideal slabs, and no forecast of whether or where a film grows, even where the methods agree. A rule that we built on such steps called 22 of 50 published cases of selective deposition rightly (44%), where always saying “no selectivity” gets 25.", "On the cobalt oxide, rev-vdW-DF2 and optB88-vdW nearly close the slab's gap (to 0.1 and 0.2 eV, against 0.9 in r²SCAN+rVV10 and 2.6 in HSE06-D3(BJ)), so their values there deserve less trust. For two layers' loss by heat they put the products 0.4 to 1.1 eV (18 to 36%) below r²SCAN+rVV10's, where HSE06-D3(BJ) put them 0.3 eV above."], "doubts": ["Some of these results are doubtful; see the notes after them."], "coverages": {"about": "An energy of adding is the equation's, for each molecule that was added since the row before, and is negative where that is favourable. Heights are those of each molecule's top atom above the clean face's four highest heavy atoms. The hidden share and the widest opening (a circle's diameter) are of the molecules' van der Waals spheres, seen from straight above. The spacing is the mean distance to the nearest molecule's foot. Charges are Bader's, for each molecule's largest fragment. All but the energies are r²SCAN+rVV10's.", "in_order": [{"molecules": 0, "per_nm2": 0.0, "protons_on_the_face": {"O–H": 8}, "dipole_e_Å": -0.71, "cell's_moment_muB": 0.0, "levels_from_the_vacuum_eV": {"highest_filled": -4.2, "lowest_empty": -3.26}}, {"molecules": 1, "per_nm2": 0.7, "energy_of_adding_eV": {"r²SCAN+rVV10": -1.0, "rev-vdW-DF2": -1.01, "optB88-vdW": -1.13, "HSE06-D3(BJ)": -0.88}, "bonds_to_the_face": {"N–Co": {"for_each_molecule": 1.0, "mean_Å": 2.02}}, "heights_Å": [4.4], "spacing_Å": 12.7, "hidden_share": 0.15, "widest_opening_Å": 9.4, "charge_e": 0.04, "protons_on_the_face": {"O–H": 8}, "dipole_e_Å": -0.34, "cell's_moment_muB": 0.0, "levels_from_the_vacuum_eV": {"highest_filled": -3.71, "lowest_empty": -2.77}}, {"molecules": 2, "per_nm2": 1.4, "bonds_to_the_face": {"N–Co": {"for_each_molecule": 1.0, "mean_Å": 2.02}}, "heights_Å": [4.4, 4.4], "spacing_Å": 5.7, "hidden_share": 0.29, "widest_opening_Å": 7.3, "charge_e": 0.03, "protons_on_the_face": {"O–H": 8}, "dipole_e_Å": -0.06, "cell's_moment_muB": 0.0, "levels_from_the_vacuum_eV": {"highest_filled": -3.35, "lowest_empty": -2.39}}, {"molecules": 3, "per_nm2": 2.1, "bonds_to_the_face": {"N–Co": {"for_each_molecule": 1.0, "mean_Å": 2.03}}, "heights_Å": [4.3, 4.4, 4.4], "spacing_Å": 5.6, "hidden_share": 0.45, "charge_e": 0.01, "protons_on_the_face": {"O–H": 8}, "dipole_e_Å": 0.2, "cell's_moment_muB": 0.0, "levels_from_the_vacuum_eV": {"highest_filled": -3.0, "lowest_empty": -2.04}}, {"molecules": 4, "per_nm2": 2.8, "is": "the full layer", "bonds_to_the_face": {"N–Co": {"for_each_molecule": 1.0, "mean_Å": 2.03}}, "heights_Å": [4.4, 4.4, 4.4, 4.4], "spacing_Å": 5.6, "hidden_share": 0.6, "widest_opening_Å": 2.3, "charge_e": 0.01, "protons_on_the_face": {"O–H": 8}, "dipole_e_Å": 0.37, "cell's_moment_muB": 0.0, "levels_from_the_vacuum_eV": {"highest_filled": -2.79, "lowest_empty": -1.8}}, {"molecules": 5, "per_nm2": 3.6, "is": "one more than the full layer", "bonds_to_the_face": {"N–Co": {"for_each_molecule": 1.0, "mean_Å": 2.08}}, "heights_Å": [4.2, 4.4, 4.4, 4.4, 4.7], "spacing_Å": 4.1, "hidden_share": 0.75, "widest_opening_Å": 2.3, "charge_e": 0.0, "protons_on_the_face": {"O–H": 8}, "dipole_e_Å": 0.55, "cell's_moment_muB": 0.0, "levels_from_the_vacuum_eV": {"highest_filled": -2.57, "lowest_empty": -1.58}}]}, "full_layer": {"criterion": "By our own criterion the layer is full once further molecules would each gain over 0.5 eV less than the first, on average. That is the least limit that we use.", "molecules": 4, "per_nm2": 2.8, "count_by_each_method_among_the_listed_coverages": {"r²SCAN+rVV10": 4, "rev-vdW-DF2": 4, "optB88-vdW": 4, "HSE06-D3(BJ)": 4}}, "values": [{"quantity": "the energy of adding the first molecule"}, {"quantity": "the mean energy of adding a molecule, up to the full layer", "eV": {"r²SCAN+rVV10": -1.19, "rev-vdW-DF2": -1.15, "optB88-vdW": -1.3, "HSE06-D3(BJ)": -1.09}, "agreement": "The slab's 4 methods with dispersion agree on the sign, and span 0.21 eV, or 18% of r²SCAN+rVV10's value."}], "desorption": {"about": "Rates are by transition-state theory, from each named method's energies on r²SCAN+rVV10's structures, with a value for each temperature. The spread is the range of the methods' logarithms. rev-vdW-DF2 and optB88-vdW are close kin, so their agreement shows little. Gases are ideal, with their translation, rigid rotation, symmetry number and spin. Calculated vibrations are r²SCAN+rVV10's harmonic ones, of the whole molecule and of the surface's light atoms that it engages. A small imaginary one counts as real, and any under 50 cm⁻¹ is raised to that. Every site is taken to cover 0.2 nm², to match the calculated one, to ignore its neighbours and to trap each molecule that strikes it while it's empty. Desorption follows from that by detailed balance. “At once” marks a constant over kT/h, about 10¹³ s⁻¹, where this theory fails and no spread is given. Tunnelling, other conformers and a weakly bound molecule's free gliding are left out, so the spread isn't the whole error. These are single steps on an ideal face, and not rates of growth. The rates below, of a molecule alone and from the full layer, both take the vibrations of a lone molecule on the clean face.", "celsius": [150, 250, 350, 450], "log10_per_second_alone": {"rev-vdW-DF2": [6.1, 8.2, 9.5, 10.5], "optB88-vdW": [4.7, 7.0, 8.6], "HSE06-D3(BJ)": [7.6, 9.4, 11.4]}}, "structure": {"about": "The full layer as r²SCAN+rVV10 relaxed it, in Å, without the hydrogens on carbon. The vacuum lies along +z.", "cell_in_the_plane": [[12.74, 0.0], [-6.37, 11.03]], "molecules": ["C -2.50 5.41 17.59; C -1.39 4.71 17.14; C -1.20 4.50 15.79; N -2.06 4.97 14.87; C -3.14 5.64 15.30; C -3.40 5.88 16.64", "C -5.69 10.91 17.59; C -4.58 10.21 17.15; C -4.39 10.01 15.79; N -5.25 10.48 14.87; C -6.33 11.16 15.30; C -6.59 11.39 16.64", "C 6.72 0.61 17.59; C 6.64 -0.40 16.64; C 6.54 -0.06 15.31; N 6.50 1.21 14.87; C 6.55 2.20 15.79; C 6.67 1.93 17.15", "C 3.52 6.12 17.59; C 3.48 7.44 17.15; C 3.36 7.71 15.79; N 3.31 6.73 14.87; C 3.35 5.46 15.31; C 3.45 5.11 16.64"], "atoms_of_the_face_that_they_are_bonded_to": "Co -1.77 4.72 12.88; Co -4.95 10.24 12.88; Co 6.41 1.60 12.89; Co 3.23 7.12 12.89"}, "notes_on_the_results": {"doubts": ["By r²SCAN+rVV10 this form wouldn't be taken up in 100 s at 100 Pa and then stay for a second, between 100 and 300 °C, so the layer may not form.", "The layer with a hole lies 0.4 eV above the best packing of as many molecules, and one of its face's atoms is 2.1 Å from its place on the clean face. So the hole may be more reactive than a site that was never filled."]}, "run_times": ["search for a layer's packing with the learned potential PET-MAD and D3(BJ), 6 runs (131 to 186 atoms): 276 to 912 s each on 32 vCPUs (AMD EPYC, Intel Xeon).", "r²SCAN+rVV10 relaxation, with the learned potential PET-MAD, given Zn for Co, choosing the steps, 3 runs (120 to 153 atoms): 350 to 812 s each on 16 vCPUs (AMD EPYC).", "r²SCAN+rVV10 single point, with a search for lower electronic states, 8 runs (120 to 175 atoms): 248 to 616 s each on 16 vCPUs (AMD EPYC, Intel Xeon).", "anneals by molecular dynamics, and relaxations with a learned potential, and not DFT, 5 runs (131 to 175 atoms): 119 to 149 s each on one shared H100.", "r²SCAN+rVV10 start of a relaxation, with the learned potential PET-MAD, given Zn for Co, choosing the steps, 25 runs (131 to 175 atoms): 233 to 3,404 s each on 16 vCPUs (AMD EPYC, Intel Xeon).", "r²SCAN+rVV10 relaxation of a molecule in the DFT code, with the learned potential PET-MAD choosing the steps (11 atoms): 25 s on 8 vCPUs (AMD EPYC).", "r²SCAN+rVV10 single point of a molecule in the DFT code, with a search for lower electronic states (11 atoms): 41 s on 8 vCPUs (AMD EPYC).", "search for a layer's weakest molecule with the learned potential PET-MAD and D3(BJ) (164 atoms): 29 s on 16 vCPUs (Intel Xeon).", "rev-vdW-DF2 single point, with a search for lower electronic states, 7 runs (120 to 175 atoms): 156 to 546 s each on 16 vCPUs (AMD EPYC, Intel Xeon).", "optB88-vdW single point, with a search for lower electronic states, 7 runs (120 to 175 atoms): 144 to 954 s each on 16 vCPUs (AMD EPYC, Intel Xeon).", "HSE06-D3(BJ) single point, with a search for lower electronic states (120 atoms): 35 s on one H200.", "HSE06-D3(BJ) single point, with a search for lower electronic states, 6 runs (131 to 175 atoms): 1,769 to 6,212 s each on 16 vCPUs (Intel Xeon).", "rev-vdW-DF2 single point of a molecule in the DFT code, with a search for lower electronic states (11 atoms): 12 s on 8 vCPUs (AMD EPYC).", "optB88-vdW single point of a molecule in the DFT code, with a search for lower electronic states (11 atoms): 18 s on 8 vCPUs (AMD EPYC).", "HSE06-D3(BJ) single point of a molecule in the DFT code, with a search for lower electronic states (11 atoms): 22 s on 8 vCPUs (AMD EPYC)."]}